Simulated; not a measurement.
{"formula": "MgS", "space_group": "R3m", "property": "surface energy and band edges", "of": {"face": "(0 1 -1 2)", "terminations": ["S, with Mg at 0.43 Å, S at 0.57 Å, Mg at 1.00 Å, S at 1.14 Å, Mg at 1.57 Å and S at 1.71 Å beneath it as cut", "Mg, with S at 0.43 Å, Mg at 0.57 Å, S at 1.00 Å, Mg at 1.14 Å, S at 1.57 Å and Mg at 1.71 Å beneath it as cut"]}, "method": {"name": "r²SCAN on a slab", "program": "dft"}, "notes": ["The cut breaks 7.5 Mg–S (2.45 Å) bonds per nm², for the two new faces together.", "The slab's two sides differ, so its energy and stress are their means, and any pair of numbers is in the order of the terminations.", "The slab is bare and stoichiometric. A learned potential (PET-OMat) chose its cut.", "The remaining notes are on the crystal's structure and ground state.", "The gap in r²SCAN is typically 20 to 30% too narrow, by our tests."], "caution": "Some of these results are doubtful; see the notes after them.", "structure": {"cell": {"a": 4.015, "c": 39.012}, "sites": [["Mg", "3a", 0, 0, 0], ["Mg", "3a", 0, 0, 0.1662], ["Mg", "3a", 0, 0, 0.4164], ["Mg", "3a", 0, 0, 0.5831], ["S", "3a", 0, 0, 0.1033], ["S", "3a", 0, 0, 0.3536], ["S", "3a", 0, 0, 0.5201], ["S", "3a", 0, 0, 0.937]], "relaxed_in": "r²SCAN", "starting_structure": "a calculated one from the Alexandria database", "slab": {"atoms": 40, "thickness_A": 17.1, "surface_cell": {"a": 4.01, "b": 13.21, "gamma": 90.0}}}, "values": {"mean_surface_energy_J_per_m2": null, "ionisation_energy_eV": null, "electron_affinity_eV": null}, "ground_state": {"method": "r²SCAN", "program": "dft", "energy_above_hull_meV_per_atom": 27, "magnetic_order": "none"}, "notes_on_the_results": {"notes": ["As cut, the slab has an electric field inside, from a polar cut or from charge that passes between its sides, and it wasn't relaxed. Another termination of this face needn't have one. Such a field tilts a slab's levels, and makes its energy depend on its thickness. So its figures are unreliable, and none is given as a value.", "The remaining notes are on the crystal's structure and ground state.", "The crystal lies 27 meV per atom above another structure of this formula, a measured one (COD 9008672) in space group Fm-3m."], "on_the_method": {"known_error": "None applies, since it gives no value."}}, "run_times": {"this_property": ["The learned potential PET-OMat, first guess at the structure, which DFT may not use (8 atoms): 12 s on 4 vCPUs (AMD EPYC).", "The learned potential PET-OMat, screening and relaxations of candidate slabs, 5 runs (at most 128 atoms): from 55 s (1 face) to 5.1 min (14 faces) on 16 vCPUs, summing to 9.7 min.", "r²SCAN relaxation in a fixed cell, 3 runs (cell with vacuum, 4 steps): from 23 s (32 atoms, 8 k-points) to 46 s (72 atoms, 6 k-points) on 16 vCPUs (Intel Xeon), summing to 1.8 min.", "r²SCAN single point, 21 runs: from 15 s (32 atoms, 10 k-points, cell with vacuum) to 7.2 min (80 atoms, 35 k-points, cell with vacuum) on 16 vCPUs, summing to 38 min.", "r²SCAN single point, 8 runs: from 11 s (8 atoms, 72 k-points) to 38 s (48 atoms, 2 k-points, cell with vacuum) on 4 vCPUs (Intel Xeon), summing to 2.7 min.", "r²SCAN single point with band energies (72 atoms, 6 k-points, bands at 17 k-points, cell with vacuum): 2.5 min on 16 vCPUs (Intel Xeon).", "r²SCAN single point with band energies (8 atoms, 49 k-points, bands at 1 k-point): 6 s on 4 vCPUs (Intel Xeon).", "HSE06 single point with band energies (8 atoms, 49 k-points, bands at 2 k-points): 26 s on 16 vCPUs (Intel Xeon).", "HSE06 single point (48 atoms, 2 k-points, cell with vacuum): 58 s on 16 vCPUs (Intel Xeon).", "Together these used 14 vCPU-hours.", "These runs were for 8 cuts of its faces together."]}}